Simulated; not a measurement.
{"material": "amorphous SiO₂/largely crystalline HfO₂ with an oxide layer of 75% Zr and 25% Ga", "family": "dipole layers between amorphous silica and largely crystalline hafnia", "design": {"dopant": "Ga", "codopant": "Zr", "share": 75}, "added_cations_1e14_per_cm2": {"Ga": 1.81, "Zr": 5.44}, "method": "Learned potentials made this structure. NEP89 quenched the two films, and PET-MAD relaxed them, and then, with every mass set to 25 u, melted the middle of the stack at 5000 K, held it at 3200 K for 4.5 ps, cooled it to 1400 K in 9 ps and then to 100 K, and relaxed it. r²SCAN at 500 eV (PAW, Γ point, dipole correction) then relaxed it for up to 12 steps, towards 0.12 eV/Å. Atoms tagged 0 stayed where the potentials put them, and those tagged 2 moved as one body. The undoped stacks' and crystalline oxides' values were calculated beforehand in the DFT code, with the same PAW files. A threshold shift is the vacuum step of a blank, which is the same stack with a layer of HfO₂, less this stack's.", "check_against_measurements": "This method missed its check: for six elements, differences between mean shifts were 0.32 V off, where 0.25 was allowed and predicting no change gives 0.44. That supports a large change's direction, and not its size. The other quantities are unchecked. No measured shift was compared for Ga. No measured shift was compared for Zr.", "limits": "There is no silicon channel, gate metal or fixed charge, and the layer was put at the interface by hand. The potentials have no explicit long-range electrostatics. PET-MAD's energies favour large dipoles more than r²SCAN's do, so it probably exaggerates differences between layers. The slab's free faces can set its gap. The melt's height is fixed by an assumed volume for each oxide, which the added thickness mostly repeats.", "note": "This is one small glass. Its step scatters from glass to glass by 0.6 to 1.2 V, depending on the layer, so only the mean of many is a prediction. A state's shares are as the DFT code divides it among the atoms, and another division would give other shares.", "zero_of_the_shifts": "The blank only adds HfO₂ to HfO₂, which should shift nothing, yet its vacuum step lies 0.26 ± 0.05 V from that of the stack with no layer, for an unknown cause. So the zero of these shifts is unsure by about that much, and those from the blank were mostly more negative than the measured ones. This layer's mean shift is negative from the blank and positive from the stack with no layer, so the calculation doesn't show which way it moves a threshold.", "threshold_shift_of_all_cells_V": {"mean": -0.152, "standard_error": 0.068, "cells": 128, "mean_from_the_stack_with_no_layer": 0.113}, "r2SCAN": {"vacuum_step_hafnia_less_silica_eV": -0.139, "slab_gap_eV": 3.542, "highest_filled_state_shares": {"Si": 0.0, "O": 0.96, "Hf": 0.04, "Ga": 0.0, "Zr": 0.0}, "lowest_empty_state_shares": {"Si": 0.01, "O": 0.29, "Hf": 0.04, "Ga": 0.0, "Zr": 0.66}, "threshold_shift_V": -1.109, "largest_force_left_eV_per_angstrom": 0.113, "dopants": {"Ga": {"effective_coordination_number": 3.75, "oxygen_bond_angstrom": 1.853, "share_of_its_oxygens_on_Si": 0.25, "share_of_its_oxygens_on_Hf": 0.62}, "Zr": {"effective_coordination_number": 4.88, "oxygen_bond_angstrom": 2.073, "share_of_its_oxygens_on_Si": 0.35, "share_of_its_oxygens_on_Hf": 0.65}}, "Si_O_Si_bridges": 41, "oxygens_on_one_Si": 14, "O_O_bonds": 0}, "structure_from_the_learned_potentials": {"cell_angstrom": [10.5, 10.5, 29.0], "elements": "Si O O O O O O Si O Si O O Si O Si Si O O O O O O O Si O Si Si Si O Si O O Si O Si O O O Si Si O O O O O O Si Si O O O O O O Si Si O O O O O Si Si O O O O Si O Si O Si Hf O O Hf O O Hf Hf Hf O O Hf O O Hf O O O O O O Hf Hf O O Hf O O O O O O O O Hf O O Hf O O Hf Hf O O Hf O O O O O O Hf O Hf O O O Hf O O O Hf Hf Hf Hf O O O O O Hf Hf O Ga O Zr O O O Ga Zr O O O O O O Zr Zr O Zr O Zr O O", "tags": "11101010101011101001100101010110001111101001011000011100110100110100000121111222111222112121221211121112111222122122121122212111121221212121222211111111111111111111111", "positions_angstrom": [[6.712, 4.735, 11.945], [4.393, 8.064, 10.353], [2.137, 5.189, 17.682], [4.388, 4.452, 6.094], [3.008, 5.898, 10.384], [7.135, 4.186, 6.027], [1.651, 1.503, 12.807], [8.097, 5.47, 6.402], [5.09, 5.096, 12.019], [2.338, 1.19, 5.838], [6.073, 1.53, 9.836], [5.652, 2.505, 7.471], [5.82, 8.005, 9.59], [6.959, 6.838, 9.807], [5.473, 3.37, 15.619], [0.326, 8.301, 8.463], [8.322, 0.89, 11.067], [5.387, 7.601, 8.072], [7.51, 8.94, 7.005], [3.748, 1.583, 11.496], [7.071, 3.302, 12.618], [2.685, 3.723, 7.806], [7.8, 0.941, 7.596], [2.27, 2.328, 11.501], [9.202, 10.196, 5.45], [4.574, 2.062, 10.169], [0.176, 9.542, 5.781], [3.77, 4.721, 11.175], [9.549, 5.746, 5.701], [0.647, 0.16, 13.173], [4.677, 4.767, 15.97], [5.148, 8.707, 5.81], [6.307, 1.23, 8.243], [0.181, 9.492, 7.395], [2.838, 7.545, 10.473], [6.716, 8.7, 14.171], [9.744, 8.462, 9.677], [6.189, 0.03, 12.385], [7.267, 5.382, 9.12], [5.132, 10.328, 6.066], [4.407, 3.662, 10.129], [1.743, 5.409, 5.866], [5.978, 4.854, 8.308], [2.346, 7.819, 11.982], [0.517, 6.892, 7.673], [3.635, 1.565, 8.994], [6.094, 10.17, 13.978], [0.481, 6.482, 6.099], [0.49, 7.967, 5.313], [2.345, 2.781, 5.381], [3.814, 0.568, 5.521], [6.598, 9.405, 9.979], [1.785, 8.201, 9.375], [2.589, 3.853, 12.014], [2.765, 4.144, 6.236], [6.256, 7.944, 6.741], [7.421, 4.453, 10.442], [7.331, 6.062, 12.563], [8.501, 5.274, 7.978], [1.636, 9.66, 14.008], [6.557, 0.323, 5.403], [7.849, 10.387, 6.334], [7.29, 10.146, 11.275], [8.264, 8.927, 11.877], [1.267, 0.123, 5.209], [1.507, 2.399, 10.033], [5.297, 0.058, 7.692], [2.272, 2.344, 8.551], [1.971, 1.234, 7.422], [5.749, 4.013, 6.917], [7.004, 6.656, 6.122], [9.776, 8.621, 11.302], [9.974, 2.21, 23.356], [6.197, 2.587, 18.827], [7.576, 4.056, 20.212], [3.127, 5.804, 19.382], [9.642, 10.388, 19.665], [3.576, 3.959, 23.783], [2.134, 7.457, 22.261], [4.724, 5.707, 23.349], [8.04, 9.165, 19.365], [4.193, 9.968, 17.313], [7.021, 0.674, 14.872], [9.972, 5.709, 23.365], [5.974, 5.708, 21.764], [6.016, 0.457, 23.73], [2.48, 0.648, 18.164], [4.179, 6.77, 17.868], [8.824, 7.46, 23.791], [1.96, 0.158, 20.036], [8.828, 0.466, 23.791], [2.787, 3.904, 20.135], [8.825, 3.958, 23.786], [4.723, 9.204, 23.355], [0.699, 9.117, 19.688], [0.724, 9.202, 21.779], [7.162, 0.452, 19.978], [0.583, 3.806, 17.239], [9.148, 5.372, 14.371], [0.767, 3.961, 23.729], [9.684, 8.083, 18.57], [1.859, 7.753, 15.75], [9.289, 3.589, 18.165], [3.252, 9.206, 21.967], [2.072, 7.412, 20.074], [1.443, 9.347, 17.75], [8.155, 7.31, 13.793], [8.503, 2.21, 21.967], [0.768, 0.459, 23.729], [7.389, 7.459, 22.258], [4.893, 2.073, 16.485], [3.576, 7.457, 23.782], [9.975, 9.208, 23.366], [5.944, 7.421, 16.942], [8.502, 9.211, 21.98], [3.248, 5.708, 21.966], [8.148, 2.312, 19.296], [0.73, 2.208, 21.774], [7.375, 6.733, 15.617], [4.167, 1.308, 19.112], [0.722, 5.712, 21.778], [3.255, 2.206, 21.973], [6.017, 3.964, 23.73], [4.634, 2.948, 20.136], [3.576, 0.455, 23.786], [5.785, 0.785, 17.849], [1.885, 3.426, 15.316], [9.909, 7.949, 14.692], [4.426, 7.626, 15.524], [7.39, 0.46, 22.263], [4.976, 4.9, 19.576], [8.501, 5.71, 21.976], [6.016, 7.454, 23.725], [10.472, 8.163, 16.68], [7.387, 3.96, 22.258], [3.224, 9.357, 15.66], [4.723, 2.207, 23.362], [10.183, 5.853, 16.798], [5.977, 2.214, 21.779], [7.008, 5.907, 17.863], [0.766, 7.46, 23.739], [5.977, 9.203, 21.772], [2.138, 3.957, 22.257], [2.139, 0.456, 22.258], [9.88, 0.796, 13.903], [6.714, 5.644, 19.703], [1.68, 5.734, 14.174], [0.167, 4.197, 14.044], [10.09, 7.298, 12.188], [4.767, 2.954, 14.197], [7.053, 3.567, 15.771], [8.516, 2.433, 11.983], [3.138, 5.986, 16.051], [9.822, 3.138, 15.663], [6.697, 9.132, 17.789], [7.327, 7.402, 20.131], [1.352, 2.234, 18.025], [9.557, 9.928, 16.381], [7.814, 1.272, 17.516], [1.153, 7.564, 13.566], [3.132, 1.985, 14.65], [4.498, 10.371, 14.403], [8.794, 1.059, 15.692], [0.248, 9.85, 11.808], [8.34, 5.055, 16.385], [10.051, 3.284, 12.397], [2.408, 0.74, 15.988]]}, "structure_after_r2SCAN": {"cell_angstrom": [10.5, 10.5, 29.0], "elements": "Si O O O O O O Si O Si O O Si O Si Si O O O O O O O Si O Si Si Si O Si O O Si O Si O O O Si Si O O O O O O Si Si O O O O O O Si Si O O O O O Si Si O O O O Si O Si O Si Hf O O Hf O O Hf Hf Hf O O Hf O O Hf O O O O O O Hf Hf O O Hf O O O O O O O O Hf O O Hf O O Hf Hf O O Hf O O O O O O Hf O Hf O O O Hf O O O Hf Hf Hf Hf O O O O O Hf Hf O Ga O Zr O O O Ga Zr O O O O O O Zr Zr O Zr O Zr O O", "tags": "11101010101011101001100101010110001111101001011000011100110100110100000121111222111222112121221211121112111222122122121122212111121221212121222211111111111111111111111", "positions_angstrom": [[6.705, 4.727, 11.911], [4.396, 8.098, 10.34], [2.026, 5.225, 17.544], [4.388, 4.452, 6.094], [3.012, 5.933, 10.35], [7.135, 4.186, 6.027], [1.58, 1.549, 12.764], [8.097, 5.47, 6.402], [5.085, 5.097, 11.963], [2.338, 1.19, 5.838], [6.052, 1.542, 9.826], [5.652, 2.505, 7.471], [5.822, 8.019, 9.582], [6.963, 6.852, 9.782], [5.405, 3.473, 15.479], [0.326, 8.301, 8.463], [8.301, 0.922, 10.982], [5.387, 7.601, 8.072], [7.51, 8.94, 7.005], [3.704, 1.612, 11.485], [7.084, 3.31, 12.596], [2.685, 3.723, 7.806], [7.8, 0.941, 7.596], [2.226, 2.359, 11.479], [9.202, 10.196, 5.45], [4.551, 2.068, 10.168], [0.176, 9.542, 5.781], [3.755, 4.737, 11.134], [9.549, 5.746, 5.701], [0.548, 0.224, 13.075], [4.664, 4.89, 15.867], [5.148, 8.707, 5.81], [6.307, 1.23, 8.243], [0.181, 9.492, 7.395], [2.841, 7.577, 10.451], [6.586, 8.743, 14.059], [9.702, 8.479, 9.618], [6.137, 0.098, 12.288], [7.27, 5.389, 9.115], [5.132, 10.328, 6.066], [4.379, 3.667, 10.088], [1.743, 5.409, 5.866], [5.978, 4.854, 8.308], [2.346, 7.87, 11.949], [0.517, 6.892, 7.673], [3.628, 1.555, 8.987], [5.991, 10.224, 13.875], [0.481, 6.482, 6.099], [0.49, 7.967, 5.313], [2.345, 2.781, 5.381], [3.814, 0.568, 5.521], [6.598, 9.427, 9.923], [1.778, 8.226, 9.357], [2.567, 3.886, 11.963], [2.765, 4.144, 6.236], [6.256, 7.944, 6.741], [7.426, 4.447, 10.417], [7.285, 6.094, 12.472], [8.501, 5.274, 7.978], [1.497, 9.71, 13.931], [6.557, 0.323, 5.403], [7.849, 10.387, 6.334], [7.264, 10.196, 11.216], [8.226, 8.976, 11.836], [1.267, 0.123, 5.209], [1.483, 2.412, 10.002], [5.297, 0.058, 7.692], [2.272, 2.344, 8.551], [1.971, 1.234, 7.422], [5.749, 4.013, 6.917], [7.004, 6.656, 6.122], [9.726, 8.653, 11.238], [9.784, 2.256, 23.17], [6.048, 2.623, 18.647], [7.432, 4.107, 20.024], [2.98, 5.865, 19.239], [9.454, 10.446, 19.5], [3.386, 4.004, 23.596], [1.943, 7.503, 22.075], [4.534, 5.753, 23.163], [7.858, 9.213, 19.203], [4.062, 10.01, 17.158], [6.904, 0.72, 14.78], [9.782, 5.755, 23.178], [5.784, 5.754, 21.578], [5.826, 0.502, 23.544], [2.333, 0.666, 18.018], [4.023, 6.831, 17.726], [8.634, 7.506, 23.605], [1.787, 0.198, 19.876], [8.637, 0.512, 23.604], [2.62, 3.951, 19.949], [8.635, 4.004, 23.6], [4.532, 9.25, 23.168], [0.522, 9.17, 19.53], [0.533, 9.248, 21.593], [6.95, 0.487, 19.784], [0.484, 3.839, 17.139], [9.063, 5.413, 14.266], [0.577, 4.006, 23.543], [9.51, 8.144, 18.399], [1.743, 7.782, 15.621], [9.124, 3.629, 17.976], [3.061, 9.252, 21.781], [1.887, 7.466, 19.895], [1.296, 9.376, 17.601], [8.047, 7.364, 13.714], [8.313, 2.256, 21.781], [0.577, 0.505, 23.543], [7.199, 7.505, 22.071], [4.731, 2.17, 16.297], [3.385, 7.503, 23.595], [9.784, 9.254, 23.18], [5.789, 7.442, 16.785], [8.312, 9.257, 21.794], [3.058, 5.753, 21.779], [7.992, 2.36, 19.129], [0.54, 2.254, 21.587], [7.272, 6.781, 15.497], [4.006, 1.37, 18.921], [0.532, 5.758, 21.591], [3.064, 2.252, 21.786], [5.826, 4.01, 23.543], [4.465, 2.99, 19.956], [3.386, 0.501, 23.599], [5.651, 0.816, 17.697], [1.863, 3.55, 15.278], [9.8, 8.007, 14.557], [4.288, 7.658, 15.368], [7.2, 0.506, 22.076], [4.826, 4.925, 19.384], [8.311, 5.756, 21.79], [5.825, 7.5, 23.539], [10.348, 8.228, 16.546], [7.197, 4.006, 22.071], [3.108, 9.4, 15.508], [4.532, 2.253, 23.175], [10.074, 5.893, 16.677], [5.786, 2.26, 21.593], [6.872, 5.939, 17.711], [0.576, 7.505, 23.553], [5.786, 9.249, 21.586], [1.948, 4.003, 22.07], [1.949, 0.502, 22.072], [9.724, 0.866, 13.708], [6.55, 5.682, 19.538], [1.584, 5.783, 14.046], [0.087, 4.262, 13.947], [10.061, 7.31, 12.062], [4.705, 3.097, 14.052], [6.992, 3.584, 15.648], [8.53, 2.418, 11.97], [3.013, 6.0, 15.908], [9.789, 3.148, 15.525], [6.549, 9.159, 17.611], [7.145, 7.442, 19.943], [1.183, 2.237, 17.898], [9.485, 10.022, 16.214], [7.676, 1.288, 17.367], [1.066, 7.616, 13.466], [3.109, 2.096, 14.637], [4.399, 10.42, 14.275], [8.687, 1.152, 15.581], [0.207, 9.887, 11.703], [8.236, 5.102, 16.301], [10.037, 3.343, 12.286], [2.29, 0.789, 15.861]]}, "run_times": ["melt and quench of 2 cells with the learned potential PET-MAD, 64 runs (167 atoms): 3,161 to 8,061 s each on 4 vCPUs (AMD EPYC).", "r²SCAN relaxation, 128 runs (167 atoms): 102 to 1,540 s each on 16 vCPUs (AMD EPYC, Intel Xeon).", "HSE06 single point, 4 runs (167 atoms): 429 to 644 s each on 16 vCPUs (AMD EPYC)."]}